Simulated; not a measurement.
{"property": "adsorption energy", "adsorbate": "SiMe4", "adsorbate_name": "tetramethylsilane", "adsorbate_formula": "C4H12Si", "surface": "bare RuAl(110)", "series": ["Adsorption of trimethylsilyl compounds, Me3SiX, on bare RuAl(110), changing the group X", "Adsorption of the methylchlorosilanes on bare RuAl(110), changing the number of Cl", "Adsorption of the methylsilanes on bare RuAl(110), changing the number of methyl groups", "Adsorption of the compounds SiX4 on bare RuAl(110), changing the ligands", "Adsorption of SiMe4 on bare silicides and aluminides, changing the compound"], "definition": "The energy of the slab with one adsorbate, less those of the relaxed clean slab and the free adsorbate, so that a negative one means binding. It has no zero-point, thermal or spin–orbit term.", "method": "Plane-wave PAW DFT, with a dipole correction and Gaussian smearing of 0.2 eV, extrapolated to none. r²SCAN+rVV10 relaxed the slabs at a cutoff of 570 eV with a shifted 2×2 mesh, and their energies are single points with a Γ-centred 3×3 mesh. rev-vdW-DF2 and vdW-DF2 each relaxed the lowest structure and its references again, with no search of its own (so a looser form may be lower in it) and with the slab scaled to its own lattice, at 510 eV (570 for vdW-DF2). The free adsorbate is in a box, at Γ with 0.01 eV of smearing, relaxed from a conformer that the learned potential OrbMol chose. The DFT code's cutoffs are the middle of a smooth edge, and its single points have its search for lower electronic states. The slab's runs have no spin, though r²SCAN+rVV10 would lower the clean one's free energy at this smearing by 0.04 eV by making it magnetic, which is probably an artefact.", "slab": "The slab was cut from the bulk crystal, with 4 atomic layers. The lowest 2 are held at the bulk's places. Its cell has 32 Ru and 32 Al, and one adsorbate on one side, which is 1.00 per nm².", "search": "The learned potential PET-MAD with D3 and another learned potential proposed poses from 240 starts and 48 further moves. DFT took a few steps in 10 trials, and went on to relax 4. The search was for the whole molecule, and didn't look for its reactions, whose products may lie much lower. Starts were put in contact, so a barrier may lie between the gas and a structure here.", "known_errors": "Against 16 measured energies of NH₃ and small organic molecules on Cu, Ag, Au and Pt, r²SCAN+rVV10 failed our check. It missed them by 0.22 eV on average (31% of their mean), always binding too strongly, and changes between like cases by 0.22 eV (42%). The other methods' errors in the energies were 11% in rev-vdW-DF2, 34% in vdW-DF2 and 55% in RPBE (4 cases). None of those adsorbates had Si. Against the RPA on its own structures, on Cu, Ru, Mo and TiN, r²SCAN+rVV10 bound molecules more strongly by 0.42 eV on average (44%, in 38 cases), and atoms and radicals by 0.45 eV (12%, in 17). rev-vdW-DF2 did so by 21% and 13%. In 70 random cases, two searches that were at least as thorough as this one differed by over 0.05 eV in five (by up to 1.2 eV, or about 50%), and in a sixth only one of them found a minimum with the molecule whole. So a lower structure is missed in a few per cent or more. In 25 cases, 1.3 to 2 times the area moved the energy by 0.02 eV on average (1%), and 0.19 at most. On ten metallic faces two more held layers moved CO's and O's energies by 0.06 eV on average (2%), and by 0.13 at most.", "adsorption_energy_eV": {"r²SCAN+rVV10": -0.71, "rev-vdW-DF2": -0.6, "vdW-DF2": -0.44}, "agreement": "The 3 functionals agree on the sign. They span 0.27 eV, or 38% of r²SCAN+rVV10's value.", "log10_of_the_desorption_rate_per_s": {"about": "Only an estimate, which takes the binding energy for the barrier. Its prefactor of 1e16 per second is assumed, and could be off by two or three powers of ten. Each 0.1 eV of error in the energy is about another, and r²SCAN+rVV10 mostly binds too strongly, so the true rate is probably higher, and may lie outside the range. A reaction may come first.", "150 °C": {"r²SCAN+rVV10": 8, "range_over_the_functionals": [8, 11]}, "300 °C": {"r²SCAN+rVV10": 10, "range_over_the_functionals": [10, 12]}}, "in_r²SCAN+rVV10": {"geometry": {"about": "A bond here is a distance within 0.4 Å of the sum of two covalent radii, or 0.3 Å with H.", "binding": "1 of its H is bonded to 1 Ru of the surface.", "bonds_to_the_surface": {"adsorbate H (which had bonds to 1 C) to surface Ru": {"ang": [2.06], "bond_index_ICOBI": [0.06]}}, "height_of_its_lowest_C_over_the_outermost_Al_and_Ru_ang": 3.01, "its_most_changed_bonds_free_and_adsorbed_ang": {"C–H": [[1.092, 1.121], [1.092, 1.121], [1.092, 1.095], [1.092, 1.091]]}, "largest_move_in_the_slab_but_for_H_ang": {"Ru": 0.06}, "shortest_distance_to_its_periodic_images_ang": 6.1}, "parts_of_the_energy_eV": {"straining_the_slab": 0.03, "straining_the_adsorbate": 0.07, "between_its_periodic_images_without_the_slab": 0.0, "joining_the_two_in_those_shapes": -0.81}, "rVV10's_term_within_the_whole_eV": -0.4, "bader_charges_e": {"net_on_the_adsorbate's_atoms": 0.0, "at_its_closest_bonds_before_and_after": {"adsorbate H (which had bonds to 1 C)": [0.0, -0.05], "surface Ru": [-1.84, -1.78]}}, "dipole_of_the_free_adsorbate_debye": 0.0, "work_function_clean_and_covered_eV": [4.82, 4.08], "d_band_centre_of_the_clean_site_from_the_fermi_level_eV": {"Ru": -0.92}, "structure": {"about": "In Å, from the slab's nearest atom, with z along the outward normal.", "cell_ang": [[11.907, 0.0, 0.0], [-5.954, 8.42, 0.0], [0.0, 0.0, 27.0]], "adsorbate": ["Si 1.51 -0.50 3.94", "C 1.51 0.32 5.61", "H 0.62 0.04 6.19", "H 1.51 1.41 5.52", "H 2.39 0.04 6.20", "C 0.01 0.05 2.95", "H 0.02 1.12 2.75", "H 0.04 -0.53 1.99", "H -0.95 -0.21 3.41", "C 3.02 0.04 2.96", "H 3.01 1.12 2.76", "H 2.99 -0.53 2.00", "H 3.98 -0.21 3.43", "C 1.51 -2.36 4.09", "H 0.62 -2.72 4.62", "H 2.39 -2.72 4.63", "H 1.51 -2.84 3.10"], "nearest_atoms_of_the_slab": ["Ru 0.00 0.00 0.00", "Ru 3.03 0.00 0.00", "Al 1.51 -2.10 -0.09", "Al -1.47 -2.11 -0.07", "Al 4.50 -2.12 -0.07", "Al -1.47 2.11 -0.07", "Al 1.52 2.10 -0.08", "Al 4.50 2.11 -0.07", "Ru 6.00 0.00 -0.07", "Ru -2.97 0.00 -0.07", "Ru 0.03 -4.21 -0.06", "Ru 3.00 -4.21 -0.06"]}}, "as_the_other_functionals_relaxed_it": {"rev-vdW-DF2": {"lattice_longer_by_percent": 0.5, "binding": "Its H is near enough to the surface's Ru for a long or partial bond.", "distance_from_its_H_to_Ru_ang": 2.11}, "vdW-DF2": {"lattice_longer_by_percent": 2.7, "binding": "Its H is near enough to the surface's Ru for a long or partial bond.", "distance_from_its_H_to_Ru_ang": 2.47}}, "orbital_levels_from_the_vacuum_eV": {"about": "An empty level within 1.2 eV of the vacuum is left out.", "r²SCAN+rVV10": {"free_adsorbate": {"highest_filled": -7.26}}}, "runs_below": "They are those on the slab with its adsorbate, and any that ran out of memory. The references' had like inputs, and are left out with their warnings. The first steps were stopped after six on purpose, which the DFT code can call a failure.", "run_times": ["relaxations with a learned potential, and not DFT (81 atoms): 33 s on one shared H100.", "search for poses with the learned potential PET-MAD-S 1.6.0 and D3 (81 atoms): 1,126 s on 16 vCPUs (AMD EPYC).", "r²SCAN+rVV10 first steps from several poses in the DFT code, 3 runs (81 atoms): 305 to 1,355 s each on 8 vCPUs (AMD EPYC, Intel Xeon).", "r²SCAN+rVV10 relaxation, 3 runs (81 atoms): 296 to 540 s each on 8 vCPUs (AMD EPYC, Intel Xeon).", "r²SCAN+rVV10 single point (81 atoms): 409 s on 8 vCPUs (AMD EPYC).", "rev-vdW-DF2 relaxation (81 atoms): 538 s on 8 vCPUs (Intel Xeon).", "rev-vdW-DF2 single point (81 atoms): 70 s on 8 vCPUs (AMD EPYC).", "vdW-DF2 relaxation (81 atoms): 332 s on 8 vCPUs (AMD EPYC).", "vdW-DF2 single point (81 atoms): 67 s on 8 vCPUs (AMD EPYC)."]}